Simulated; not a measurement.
{"formula": "Zn2Sn2SbP3", "space_group": "C2", "property": "a calculation that gave no result", "of": {"calculation": "a switching path"}, "method": {"name": "a switching path, for the crystal as relaxed in r²SCAN+rVV10", "program": "The DFT code for the ground state"}, "notes": ["The remaining notes are on the crystal's structure and ground state.", "Without spin–orbit coupling, a narrow gap in r²SCAN+rVV10 of a compound of Sb, Te, Hg or Tl can be too wide as well as too narrow."], "structure": {"cell": {"a": 12.957, "b": 5.784, "c": 5.799, "beta": 116.56}, "sites": [["Zn", "4c", 0.1353, 0, 0.8619], ["Sn", "4c", 0.1284, 0.5349, 0.3912], ["Sb", "2a", 0, 0.2332, 0], ["P", "2b", 0, 0.7947, 0.5], ["P", "4c", 0.25, 0.2703, 0.7678]], "relaxed_in": "r²SCAN+rVV10", "starting_structure": "a calculated one from the Open Quantum Materials Database"}, "ground_state": {"method": "r²SCAN+rVV10", "program": "dft", "energy_above_hull_meV_per_atom": 32, "magnetic_order": "none"}, "notes_on_the_results": {"notes": ["The polarisation would be the change from a reference, a non-polar structure halfway to the reversed crystal, and each one that DFT was given couldn't be relaxed, or changed too far as it relaxed. The search found only far references, which take a large shear, or a shift of over 1.2 Å for some atom or 0.56 Å as a root mean square. A real crystal may well not switch by so long a route. Of six far references that were found, DFT was given only the one that a learned potential, PET-OMat, chose after relaxing each itself. No value here is the potential's."]}, "run_times": {"this_calculation": ["The learned potential PET-OMat, screening of polarisation-switching paths (8 atoms, 6 paths): 19 s on 4 vCPUs (AMD EPYC).", "r²SCAN+rVV10 relaxation, 3 runs (8 atoms): from 9 s (240 k-points, 6 steps) to 18 s (560 k-points, 7 steps) on 16 vCPUs (AMD EPYC), summing to 41 s.", "Together these used 12 vCPU-minutes."]}}